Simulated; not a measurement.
{"material": "amorphous SiO₂/largely crystalline HfO₂ with an oxide layer of 75% Y and 25% Eu", "family": "dipole layers between amorphous silica and largely crystalline hafnia", "design": {"dopant": "Y", "codopant": "Eu", "share": 25}, "added_cations_1e14_per_cm2": {"Eu": 1.81, "Y": 5.44}, "method": "Learned potentials made this structure. NEP89 quenched the two films, and PET-MAD relaxed them, and then, with every mass set to 25 u, melted the middle of the stack at 5000 K, held it at 3200 K for 4.5 ps, cooled it to 1400 K in 9 ps and then to 100 K, and relaxed it. r²SCAN in VASP at 420 eV (PAW, Γ point, dipole correction) then relaxed it for up to 12 steps, towards 0.12 eV/Å. Atoms tagged 0 stayed where the potentials put them, and those tagged 2 moved as one body. A threshold shift is the vacuum step of a blank, which is the same stack with a layer of HfO₂, less this stack's. The learned potential is poor for open 4f shells, so it melted Y in place of Eu, and only the DFT relaxation tells the two apart. There Eu is trivalent, with its 4f electrons held in the core, so their levels are left out of the gap. Our DFT code has no PAW file of Eu, Gd or Yb with 4f in the core, so VASP calculated these cells. The undoped ones are our DFT code's.", "check_against_measurements": "This method missed its check: for six elements, differences between mean shifts were 0.32 V off, where 0.25 was allowed and predicting no change gives 0.44. That supports a large change's direction, and not its size. The other quantities are unchecked. No measured shift was compared for Eu. Measured with Y alone, in other stacks: −0.14 V for 0.1 nm of its oxide, and −0.22 V for 0.7 nm (Zheng et al., IEEE Transactions on Electron Devices, 2022).", "limits": "There is no silicon channel, gate metal or fixed charge, and the layer was put at the interface by hand. The potentials have no explicit long-range electrostatics. PET-MAD's energies favour large dipoles more than r²SCAN's do, so it probably exaggerates differences between layers. The slab's free faces can set its gap. The melt's height is fixed by an assumed volume for each oxide, which the added thickness mostly repeats.", "note": "This is one small glass. Its step scatters from glass to glass by 0.6 to 1.2 V, depending on the layer, so only the mean of many is a prediction. A state's shares are of its weight inside VASP's PAW spheres, and another division would give other shares.", "zero_of_the_shifts": "The blank only adds HfO₂ to HfO₂, which should shift nothing, yet its vacuum step lies 0.26 ± 0.05 V from that of the stack with no layer, for an unknown cause. So the zero of these shifts is unsure by about that much, and those from the blank were mostly more negative than the measured ones.", "threshold_shift_of_all_cells_V": {"mean": -0.601, "standard_error": 0.073, "cells": 128, "mean_from_the_stack_with_no_layer": -0.336}, "r2SCAN": {"vacuum_step_hafnia_less_silica_eV": -1.007, "slab_gap_eV": 3.999, "highest_filled_state_shares": {"Si": 0.0, "O": 0.86, "Hf": 0.05, "Y": 0.05, "Eu": 0.04}, "lowest_empty_state_shares": {"Si": 0.0, "O": 0.15, "Hf": 0.85, "Y": 0.0, "Eu": 0.0}, "threshold_shift_V": -0.609, "largest_force_left_eV_per_angstrom": 0.063, "dopants": {"Eu": {"effective_coordination_number": 5.32, "oxygen_bond_angstrom": 2.317, "share_of_its_oxygens_on_Si": 0.33, "share_of_its_oxygens_on_Hf": 0.5}, "Y": {"effective_coordination_number": 5.1, "oxygen_bond_angstrom": 2.252, "share_of_its_oxygens_on_Si": 0.46, "share_of_its_oxygens_on_Hf": 0.5}}, "Si_O_Si_bridges": 43, "oxygens_on_one_Si": 10, "O_O_bonds": 0}, "structure_from_the_learned_potentials": {"cell_angstrom": [10.5, 10.5, 29.0], "elements": "Si O Si O O O O O O Si O O O O Si Si O Si O Si O O O O Si O Si Si O O Si O O Si Si Si O O O Si O Si O O O Si Si Si Si O O O O O O O O O O O Si Si O O Si O O Si O O O O Hf O O O O O O O O O O O Hf Hf Hf O Hf O O O O O Hf Hf O O Hf O Hf O O O Hf O O O O Hf Hf O O Hf O O O O Hf Hf O O Hf Hf O O Hf O O Hf O O O Hf Hf O O O Hf O Hf O Hf O O O Y O O Y O O Y O Y O O O O O Eu Eu Y Y", "tags": "11101010110010101110000110000110000010011010110111100110111000100001110011112122211211121222111221212222121122212221211121121112211112211221222211111111111111111111", "positions_angstrom": [[6.947, 7.992, 10.08], [9.411, 3.296, 11.698], [2.485, 8.665, 11.422], [9.895, 1.526, 6.13], [3.88, 1.234, 12.204], [2.95, 8.216, 5.408], [1.659, 9.936, 11.845], [3.954, 6.67, 8.832], [7.965, 5.228, 12.697], [9.806, 2.561, 13.074], [7.539, 0.433, 5.361], [5.524, 9.154, 5.333], [1.607, 7.232, 11.576], [8.316, 4.594, 7.773], [7.303, 1.06, 14.54], [4.426, 3.384, 8.656], [1.997, 2.348, 10.483], [7.136, 5.025, 8.81], [10.492, 0.724, 10.25], [0.412, 2.685, 6.673], [1.203, 8.597, 7.319], [1.874, 0.763, 8.297], [1.94, 2.366, 6.256], [7.062, 6.674, 9.065], [7.107, 6.582, 12.978], [10.326, 4.081, 6.108], [7.068, 9.426, 5.803], [8.041, 10.284, 8.402], [0.317, 2.795, 8.302], [5.406, 8.481, 10.002], [0.158, 0.048, 11.771], [9.375, 7.399, 7.353], [2.1, 6.208, 6.902], [9.219, 7.242, 5.736], [4.06, 9.236, 6.062], [2.875, 1.327, 7.107], [0.071, 3.473, 14.13], [3.12, 4.274, 8.327], [8.546, 5.795, 5.411], [8.716, 4.708, 11.378], [7.747, 3.978, 16.532], [1.636, 7.568, 6.129], [7.202, 10.1, 13.887], [5.764, 4.244, 8.302], [7.615, 4.442, 10.235], [3.364, 2.548, 11.424], [8.265, 1.59, 6.238], [4.144, 8.263, 9.051], [0.537, 6.71, 10.425], [4.455, 3.052, 10.256], [7.745, 9.428, 9.795], [0.289, 7.352, 5.203], [3.415, 0.221, 6.063], [9.848, 5.808, 10.983], [2.864, 8.814, 9.854], [9.588, 9.929, 8.067], [5.594, 6.23, 13.393], [5.782, 1.626, 14.464], [8.453, 2.049, 13.883], [7.849, 1.303, 7.817], [10.303, 8.498, 8.116], [2.657, 5.803, 8.377], [1.452, 5.845, 9.434], [7.112, 9.356, 7.435], [8.732, 4.411, 6.229], [4.313, 8.902, 7.614], [8.168, 8.371, 5.202], [1.015, 1.684, 9.371], [0.256, 1.32, 12.775], [10.472, 8.011, 9.654], [4.19, 2.051, 7.753], [7.878, 3.098, 5.737], [4.184, 10.09, 18.517], [4.238, 0.812, 20.162], [0.709, 6.123, 20.15], [7.847, 8.665, 19.403], [0.697, 4.398, 23.798], [2.104, 3.808, 18.752], [4.198, 4.399, 23.798], [0.698, 9.648, 23.798], [9.45, 1.989, 21.788], [5.79, 1.109, 18.013], [4.179, 3.325, 19.912], [7.698, 9.647, 23.797], [7.544, 10.157, 17.901], [3.923, 4.861, 18.15], [6.004, 7.468, 19.564], [4.199, 9.647, 23.798], [2.351, 7.586, 19.565], [5.949, 9.964, 21.978], [5.947, 1.991, 21.788], [9.449, 9.964, 21.977], [5.821, 3.95, 18.273], [2.669, 8.897, 17.828], [0.595, 5.004, 18.217], [2.448, 8.497, 23.369], [4.195, 7.207, 23.736], [3.816, 3.611, 16.43], [9.449, 3.248, 23.37], [9.762, 3.401, 18.396], [4.199, 5.832, 22.268], [7.7, 4.398, 23.798], [7.701, 7.206, 23.738], [4.2, 1.957, 23.745], [9.442, 7.475, 19.705], [2.448, 4.716, 21.98], [0.56, 8.636, 19.303], [0.605, 1.234, 16.212], [9.449, 4.712, 21.976], [5.949, 3.247, 23.371], [9.449, 8.496, 23.369], [7.584, 0.797, 20.071], [0.698, 7.206, 23.742], [4.2, 0.585, 22.272], [2.443, 7.243, 21.784], [4.265, 6.128, 19.86], [0.699, 1.957, 23.744], [0.608, 8.883, 15.932], [7.754, 4.815, 18.371], [0.845, 10.232, 17.411], [2.45, 1.995, 21.79], [4.386, 6.332, 16.753], [9.303, 1.876, 19.683], [2.448, 3.249, 23.373], [0.699, 1.234, 20.153], [5.767, 8.943, 17.94], [2.55, 2.116, 19.694], [5.95, 4.715, 21.98], [5.949, 7.24, 21.786], [5.912, 2.349, 19.725], [7.673, 6.134, 20.2], [2.586, 0.868, 18.112], [7.711, 3.317, 19.82], [7.7, 0.582, 22.271], [0.698, 5.834, 22.268], [9.456, 0.401, 18.22], [4.146, 8.643, 19.914], [7.699, 1.956, 23.74], [0.7, 0.584, 22.271], [2.182, 6.317, 17.984], [7.701, 5.831, 22.269], [9.452, 7.24, 21.786], [5.948, 8.497, 23.368], [2.45, 9.968, 21.981], [9.679, 9.491, 12.448], [9.391, 6.17, 18.164], [9.637, 2.807, 16.105], [3.741, 8.391, 12.377], [6.63, 6.459, 17.952], [4.84, 10.176, 13.445], [7.98, 8.939, 16.449], [3.11, 3.803, 12.49], [5.856, 2.804, 16.37], [4.43, 8.849, 15.189], [9.179, 8.942, 14.541], [0.72, 4.473, 16.356], [7.215, 7.506, 11.603], [7.765, 7.311, 14.264], [2.556, 5.939, 14.415], [7.74, 1.146, 16.127], [6.134, 7.556, 16.026], [2.191, 3.861, 14.874], [3.606, 6.022, 12.637], [2.72, 7.564, 15.976]]}, "structure_after_r2SCAN": {"cell_angstrom": [10.5, 10.5, 29.0], "elements": "Si O Si O O O O O O Si O O O O Si Si O Si O Si O O O O Si O Si Si O O Si O O Si Si Si O O O Si O Si O O O Si Si Si Si O O O O O O O O O O O Si Si O O Si O O Si O O O O Hf O O O O O O O O O O O Hf Hf Hf O Hf O O O O O Hf Hf O O Hf O Hf O O O Hf O O O O Hf Hf O O Hf O O O O Hf Hf O O Hf Hf O O Hf O O Hf O O O Hf Hf O O O Hf O Hf O Hf O O O Y O O Y O O Y O Y O O O O O Eu Eu Y Y", "tags": "11101010110010101110000110000110000010011010110111100110111000100001110011112122211211121222111221212222121122212221211121121112211112211221222211111111111111111111", "positions_angstrom": [[6.94, 8.015, 10.03], [9.316, 3.327, 11.542], [2.448, 8.743, 11.371], [9.895, 1.526, 6.13], [3.674, 1.446, 12.214], [2.95, 8.216, 5.408], [1.59, 9.983, 11.809], [3.954, 6.67, 8.832], [7.945, 5.299, 12.715], [9.771, 2.669, 12.938], [7.539, 0.433, 5.361], [5.524, 9.154, 5.333], [1.618, 7.293, 11.536], [8.316, 4.594, 7.773], [7.161, 1.353, 14.42], [4.426, 3.384, 8.656], [1.953, 2.49, 10.419], [7.115, 5.071, 8.774], [10.479, 0.791, 10.206], [0.412, 2.685, 6.673], [1.203, 8.597, 7.319], [1.874, 0.763, 8.297], [1.94, 2.366, 6.256], [7.029, 6.73, 8.967], [7.18, 6.718, 12.979], [10.326, 4.081, 6.108], [7.068, 9.426, 5.803], [8.041, 10.284, 8.402], [0.317, 2.795, 8.302], [5.393, 8.494, 10.0], [0.131, 0.183, 11.735], [9.375, 7.399, 7.353], [2.1, 6.208, 6.902], [9.219, 7.242, 5.736], [4.06, 9.236, 6.062], [2.875, 1.327, 7.107], [-0.09, 3.744, 13.915], [3.12, 4.274, 8.327], [8.546, 5.795, 5.411], [8.67, 4.787, 11.364], [7.585, 4.49, 16.279], [1.636, 7.568, 6.129], [6.997, 10.332, 13.906], [5.764, 4.244, 8.302], [7.537, 4.587, 10.245], [3.276, 2.749, 11.379], [8.265, 1.59, 6.238], [4.134, 8.268, 9.046], [0.539, 6.729, 10.42], [4.452, 3.093, 10.252], [7.721, 9.466, 9.793], [0.289, 7.352, 5.203], [3.415, 0.221, 6.063], [9.847, 5.852, 11.004], [2.844, 8.86, 9.805], [9.588, 9.929, 8.067], [5.651, 6.496, 13.46], [5.698, 2.025, 14.221], [8.436, 2.118, 13.725], [7.849, 1.303, 7.817], [10.303, 8.498, 8.116], [2.657, 5.803, 8.377], [1.441, 5.86, 9.422], [7.112, 9.356, 7.435], [8.732, 4.411, 6.229], [4.313, 8.902, 7.614], [8.168, 8.371, 5.202], [1.017, 1.723, 9.348], [0.311, 1.484, 12.699], [10.46, 8.027, 9.654], [4.19, 2.051, 7.753], [7.878, 3.098, 5.737], [4.019, 10.643, 18.257], [4.049, 1.409, 19.872], [0.512, 6.722, 19.848], [7.66, 9.226, 19.208], [0.501, 5.032, 23.487], [1.883, 4.355, 18.472], [4.002, 5.033, 23.487], [0.502, 10.282, 23.488], [9.254, 2.623, 21.478], [5.584, 1.66, 17.756], [3.981, 3.9, 19.583], [7.502, 10.28, 23.487], [7.385, 10.701, 17.713], [3.745, 5.373, 17.914], [5.836, 8.048, 19.292], [4.003, 10.281, 23.487], [2.198, 8.142, 19.274], [5.753, 10.598, 21.668], [5.751, 2.625, 21.478], [9.253, 10.598, 21.667], [5.663, 4.51, 17.997], [2.521, 9.418, 17.582], [0.407, 5.574, 17.921], [2.252, 9.131, 23.058], [3.999, 7.841, 23.425], [3.662, 4.059, 16.264], [9.253, 3.881, 23.06], [9.582, 3.989, 18.155], [4.003, 6.466, 21.957], [7.504, 5.032, 23.488], [7.505, 7.84, 23.428], [4.004, 2.591, 23.434], [9.266, 8.038, 19.404], [2.252, 5.35, 21.669], [0.373, 9.205, 18.983], [0.483, 1.744, 15.994], [9.253, 5.345, 21.665], [5.753, 3.881, 23.061], [9.253, 9.13, 23.058], [7.392, 1.384, 19.764], [0.502, 7.839, 23.431], [4.004, 1.219, 21.962], [2.247, 7.877, 21.474], [4.045, 6.714, 19.589], [0.503, 2.59, 23.433], [0.506, 9.352, 15.759], [7.582, 5.364, 18.106], [0.708, 10.74, 17.207], [2.254, 2.628, 21.479], [4.24, 6.813, 16.533], [9.124, 2.455, 19.4], [2.252, 3.883, 23.062], [0.516, 1.825, 19.864], [5.616, 9.505, 17.707], [2.358, 2.681, 19.401], [5.754, 5.349, 21.669], [5.753, 7.874, 21.476], [5.722, 2.927, 19.425], [7.507, 6.701, 19.912], [2.402, 1.383, 17.864], [7.525, 3.872, 19.532], [7.504, 1.216, 21.96], [0.502, 6.468, 21.958], [9.302, 0.967, 17.978], [3.975, 9.224, 19.657], [7.503, 2.59, 23.43], [0.504, 1.218, 21.961], [2.005, 6.849, 17.707], [7.505, 6.465, 21.958], [9.256, 7.874, 21.476], [5.752, 9.131, 23.057], [2.254, 10.602, 21.67], [9.558, 9.722, 12.39], [9.207, 6.725, 17.875], [9.451, 3.274, 15.909], [3.731, 8.545, 12.307], [6.466, 7.008, 17.718], [4.731, 10.463, 13.312], [7.926, 9.418, 16.351], [3.058, 4.068, 12.354], [5.707, 3.31, 16.094], [4.233, 9.319, 15.046], [9.131, 9.261, 14.49], [0.484, 4.998, 16.076], [7.258, 7.507, 11.529], [7.874, 7.528, 14.186], [2.516, 6.272, 14.263], [7.543, 1.614, 15.996], [6.022, 8.03, 15.771], [2.018, 4.158, 14.715], [3.689, 6.23, 12.596], [2.558, 8.005, 15.746]]}, "run_times": ["melt and quench of 2 cells with the learned potential PET-MAD, 64 runs (164 atoms): 2,312 to 5,777 s each on 4 vCPUs (AMD EPYC, Intel Xeon).", "r²SCAN relaxation in VASP, 128 runs (164 atoms): 1,114 to 4,416 s each on 16 vCPUs (AMD EPYC, Intel Xeon).", "HSE06 single point in VASP, 4 runs (164 atoms): 1,417 to 2,151 s each on 16 vCPUs (AMD EPYC)."]}